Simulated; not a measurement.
{"formula": "HgNbI6", "space_group": "C2/m", "property": "orbital make-up of the electronic states", "method": {"name": "r²SCAN+rVV10, with Löwdin's projections of the states", "program": "our DFT code", "known_error": "In our tests on 61 crystals, our DFT code and VASP agreed within 0.05 eV on a centre and 1 point on a share nine times in ten, but another choice of orbitals often changes a share by 10 to 60% of itself, and typically moves a centre by 0.1 eV, or by 0.3 for an early metal's d and 0.7 for a metal's p."}, "notes": ["Our DFT code projects the states on free atoms' orbitals, made orthogonal by Löwdin's method, and our own script averages over energy, so counts and shares are approximate.", "A shell's centre is the mean energy of the middle 80% of its filled states, over all its element's atoms, and its marks are the means around their 10% and 90% points. Its count includes its share of the bonds, so a formally empty shell has one too.", "Energies are from the valence-band top, and states are counted down to −17 eV. A shell may have gaps between its marks, so its centre is a mean and needn't be a level. Weight in a distant band can pull a mark far out, and the centre too.", "The shares of the highest filled and the lowest empty state are means over any states that are degenerate with them. Those within 0.3 eV can differ, since a flatter band nearby can outweigh that state.", "The rest of the states lies in shells that aren't named, such as most elements' outer s, or in no orbital, as between the atoms. Most metals' empty p shells aren't projected on, so their neighbours' counts and shares take in part of that weight.", "These states are calculated without spin–orbit coupling, which would split Hg 5d and I 5p.", "The remaining notes are on the crystal's structure and ground state.", "Without a U, the gap in r²SCAN+rVV10 of a compound with moments on an open d shell can be several times too narrow.", "r²SCAN+rVV10 can choose the wrong magnetic order, or give one to a crystal that really has none."], "values": {"filled_shells": {"Hg 5d": {"electrons_per_atom": 10.0, "centre_eV": -6.35, "lower_mark_eV": -6.5, "upper_mark_eV": -5.8}, "Nb 4d": {"electrons_per_atom": 3.9, "centre_eV": -2.52, "lower_mark_eV": null, "upper_mark_eV": -0.2}, "I 5p": {"electrons_per_atom": 5.2, "centre_eV": -1.96, "lower_mark_eV": -3.8, "upper_mark_eV": -0.5}}, "shares_within_0.3_eV_of_the_valence_band_top_percent": {"I 5p": 57, "Nb 4d": 33, "Hg 5d": 2, "the rest": 8}, "shares_within_0.3_eV_of_the_conduction_band_bottom_percent": {"Nb 4d": 64, "I 5p": 29, "the rest": 7}, "shares_of_the_highest_filled_state_percent": {"I 5p": 93, "Hg 5d": 6, "Nb 4d": 1}, "shares_of_the_lowest_empty_state_percent": {"Nb 4d": 70, "I 5p": 23, "the rest": 7}}, "structure": {"cell": {"a": 7.383, "b": 12.142, "c": 7.338, "beta": 111.47}, "sites": [["Hg", "2a", 0, 0, 0], ["Nb", "2d", 0, 0.5, 0.5], ["I", "4i", 0.2731, 0, 0.7221], ["I", "8j", 0.2378, 0.3355, 0.7425]], "relaxed_in": "r²SCAN+rVV10", "starting_structure": "a calculated one from the Alexandria database"}, "ground_state": {"method": "r²SCAN+rVV10", "program": "our DFT code", "energy_above_hull_meV_per_atom": 43, "magnetic_order": "antiferromagnetic"}, "notes_on_the_results": {"notes": ["Part of Nb 4d lies far down, among the s bands, which pull its lower mark down to −6.7 eV, so that isn't given as a value."]}, "run_times": {"this_property": ["Our DFT code, r²SCAN+rVV10 single point with density of states (16 atoms, 75 k-points, 320-point k-mesh for the density of states, spin-polarised): 4.2 min on 16 vCPUs (Intel Xeon)."]}}